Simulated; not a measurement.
{"formula": "Ba2Pd4SnGe3", "space_group": "P-4m2", "property": "plasma frequency and Fermi velocity", "method": {"name": "r²SCAN", "program": "The DFT code and BoltzTraP2 26.3.1", "known_error": "In our tests on 28 metals, its plasma frequencies missed the measured ones by 13% in the median and were mostly too high, most of all in the magnets Fe and FeSn, at 1.7 and 2.6 times the measured."}, "notes": ["BoltzTraP2 interpolated the bands from 234 irreducible k-points. The sums over the Fermi surface are at 300 K, without spin–orbit coupling. The plasma frequency is Drude's, unscreened. All electrons are taken to have one mean free path λ, which isn't calculated. Correlations that make electrons heavier are left out."], "values": {"plasma_frequency_eV": 4.23, "rms_fermi_velocity_1e5_m_per_s": 5.3, "resistivity_times_mean_free_path_1e-16_ohm_m2": 15.4, "lowest_plasma_frequency_eV": 2.56, "highest_plasma_frequency_eV": 4.86, "resistivity_times_mean_free_path_along_best_axis_1e-16_ohm_m2": 11.7, "resistivity_times_mean_free_path_along_worst_axis_1e-16_ohm_m2": 43.5}, "structure": {"cell": {"a": 4.561, "c": 10.518}, "sites": [["Ba", "2g", 0, 0.5, 0.2455], ["Pd", "1a", 0, 0, 0], ["Pd", "1b", 0.5, 0.5, 0], ["Pd", "2g", 0, 0.5, 0.6373], ["Sn", "1c", 0.5, 0.5, 0.5], ["Ge", "1d", 0, 0, 0.5], ["Ge", "2g", 0, 0.5, 0.8884]], "relaxed_in": "r²SCAN", "starting_structure": "a calculated one from the Alexandria database"}, "ground_state": {"method": "r²SCAN", "program": "dft", "energy_above_hull_meV_per_atom": 44, "magnetic_order": "none"}, "notes_on_the_results": {"notes": ["The plasma frequency is 4.86 eV in the ab plane and 2.56 along c, with a root mean square of 4.23. On their own k-mesh, these sums have 0.53 states per eV and atom at the Fermi level.", "The resistivity times λ is 11.7 × 10⁻¹⁶ Ω m² in the ab plane and 43.5 along c, with a harmonic mean of 15.4."]}, "run_times": {"this_property": ["r²SCAN single point with band energies (10 atoms, 196 k-points, bands at 42 k-points): 31 s on 4 vCPUs (AMD EPYC).", "r²SCAN single point with band energies, 4 runs (10 atoms, 196 k-points): from 16 s (bands at 234 k-points) to 41 s (bands at 320 k-points) on 16 vCPUs (AMD EPYC), summing to 1.9 min.", "BoltzTraP2, band interpolation and Boltzmann transport, 3 runs (10 atoms, 8 bands): from 5 s (105 irreducible k-points) to 7 s (234 irreducible k-points) on 4 vCPUs (AMD EPYC), summing to 18 s.", "Together these used 33 vCPU-minutes."]}}